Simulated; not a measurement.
{"formula": "KAu(SeO4)2", "space_group": "C2/m", "property": "band gap", "method": {"name": "HSE06, without phonons or spin–orbit coupling, but for the values that name the coupling", "program": "dft", "known_error": "In our one test on a compound with trivalent Cu, Ag or Au, the mixed-valent AgO, HSE06's gap was a few tenths of an eV narrower than the measured one, though it often overstates other metals' gaps between d levels."}, "notes": ["If this gap lies between the filled and the empty d levels of Au, excitations within that shell can absorb light far below it.", "HSE06's band edges were sought on its k-mesh, at points where the ground state's bands lie at or near their edges, and where its own levels pointed to a narrower gap. So a place that symmetry doesn't fix is usually taken from those bands, and is only rough.", "The change that spin–orbit coupling makes to the gap is from HSE06 made self-consistent with it.", "Coordinates of k are in the reciprocal axes of the conventional cell."], "values": {"band_gap_eV": 3.18, "gap_type": "direct", "valence_top_at": "near k = (0.01, 0.5, 0.49)", "conduction_bottom_at": "near k = (0.01, 0.5, 0.49)", "least_direct_gap_eV": 3.18, "band_gap_with_spin_orbit_eV": 3.26, "least_direct_gap_with_spin_orbit_eV": 3.26}, "structure": {"cell": {"a": 10.766, "b": 5.249, "c": 7.172, "beta": 117.15}, "sites": [["K", "2a", 0, 0, 0], ["Au", "2d", 0, 0.5, 0.5], ["Se", "4i", 0.2009, 0, 0.6613], ["O", "4i", 0.1717, 0, 0.4201], ["O", "4i", 0.3601, 0, 0.8408], ["O", "8j", 0.1194, 0.2485, 0.7164]], "relaxed_in": "r²SCAN", "starting_structure": "a calculated one, made by putting other elements into a structure from the Materials Project or the Crystallography Open Database and relaxing it with the learned potential PET-OMat"}, "ground_state": {"method": "r²SCAN", "program": "dft", "energy_above_hull_meV_per_atom": 0, "band_gap_eV": 1.87, "band_gap_with_spin_orbit_eV": 1.92, "magnetic_order": "none"}, "notes_on_the_results": {"notes": ["The valence bands are as high at the zone-boundary point k = (0.5, 0.5, 0), to within 0.01 eV.", "In hindsight, the test on AgO probably shows no error of HSE06's."]}, "run_times": {"this_property": ["HSE06 single point with band energies, 2 runs (12 atoms): 16 s (30 k-points, bands at 2 k-points) and 29 s (60 k-points, bands at 5 k-points) on 16 vCPUs (Intel Xeon).", "HSE06+SOC single point with band energies (12 atoms, 30 k-points, bands at 2 k-points): 1.7 min on 16 vCPUs (Intel Xeon).", "Together these used 39 vCPU-minutes."]}}